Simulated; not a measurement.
{"formula": "SmBiO3", "space_group": "C2/m", "property": "effective masses", "method": {"name": "r²SCAN without spin–orbit coupling or phonons, as the bare bands' conductivity masses, averaged over each edge's carriers at 300 K", "program": "Our DFT code and BoltzTraP2 26.3.1", "known_error": "Without spin–orbit coupling, masses in compounds of Tl, Pb, Bi, Po or At can be far off, and in our tests on two lead chalcogenides were about four times the measured ones or more."}, "notes": ["A carrier's mass is the harmonic mean over directions.", "The distance to the next band is the least at one k-point, among the states within 0.1 eV of the edge.", "Spin–orbit coupling on its heavy atoms can change the masses markedly.", "Real 4f levels, which are left out, can lie within the gap, and then take the place of a band edge.", "Coordinates of k are in the reciprocal axes of the conventional cell.", "The remaining notes are on the crystal's structure and ground state.", "Sm is calculated as trivalent, with its 4f electrons held in the core, so their moment and levels are left out. Its PAW file is pslibrary's, regenerated with an added f projector that was set by agreement with VASP.", "Sm's empty 4f level may really lie below the conduction band, and narrow the gap.", "The gap in r²SCAN is usually too narrow, unless a real 4f level lies inside it.", "With spin–orbit coupling a gap in r²SCAN is usually too narrow, so it needn't be nearer the real one than the gap without.", "The ground state's values with spin–orbit coupling are our DFT code's without it, plus the changes that VASP finds in r²SCAN, since our DFT code can't add it with our PAW files that hold 4f electrons in the core."], "caution": "Some of these results are doubtful; see the notes after them.", "structure": {"cell": {"a": 13.699, "b": 3.762, "c": 6.808, "beta": 118.29}, "sites": [["Sm", "4i", 0.1332, 0, 0.4679], ["Bi", "4i", 0.3817, 0, 0.0469], ["O", "4i", 0.0728, 0, 0.7436], ["O", "4i", 0.2614, 0, 0.3293], ["O", "4i", 0.4382, 0, 0.7844]], "relaxed_in": "r²SCAN", "starting_structure": "a calculated one from the Alexandria database"}, "values": {"electron_mass_mₑ": 0.55, "electron_masses_by_direction_mₑ": {"along b": 0.45, "at 14° from [10−1]": 0.48, "at 26° from [101]": 0.88}, "electron_density_of_states_mass_mₑ": 0.56, "effective_density_of_conduction_states_at_300_K_per_cm3": 1.1e+19, "conduction_bottom_at": "zone-boundary point k = (0, 0, 0.5)", "distance_to_the_next_conduction_band_eV": 0.96, "hole_mass_mₑ": 1.8, "hole_masses_by_direction_mₑ": {"at 13° from [10−1]": 0.98, "along b": 2.0, "at 27° from [101]": 7.0}, "hole_density_of_states_mass_mₑ": 3.1, "effective_density_of_valence_states_at_300_K_per_cm3": 1.4e+20, "valence_top_at": "near k = (0.78, 0, −0.58)", "distance_to_the_next_valence_band_eV": 0.42}, "ground_state": {"method": "r²SCAN", "program": "our DFT code", "energy_above_hull_meV_per_atom": 0, "magnetic_order_without_4f_moments": "none"}, "notes_on_the_results": {"notes": ["The valence band comes within 0.02 eV of its top at the zone-boundary point k = (1, 0, −0.5) too.", "HSE06 puts the valence top near k = (0.67, 0, 0.33), so the holes' masses may differ from these.", "The remaining notes are on the crystal's structure and ground state.", "The ground state's band edges weren't searched for again with spin–orbit coupling, so its gap with that may be too wide."]}, "run_times": {"this_property": ["Our DFT code, r²SCAN single point with band energies, 2 runs (10 atoms, 60 k-points): 9 s (bands at 1 k-point) and 17 s (bands at 112 k-points) on 4 vCPUs (Intel Xeon).", "Our DFT code, r²SCAN single point with band energies, 4 runs (10 atoms, 60 k-points): from 6 s (bands at 262 k-points) to 13 s (bands at 320 k-points) on 16 vCPUs, summing to 35 s.", "BoltzTraP2, band interpolation and Boltzmann transport (10 atoms, 3 bands, 627 irreducible k-points): 10 s on 4 vCPUs (Intel Xeon).", "Together these used 12 vCPU-minutes."]}}